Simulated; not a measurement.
{"formula": "CaS", "space_group": "Fm-3m", "property": "the optical frequencies, with the atoms that move in each", "method": {"name": "lattice dynamics at Γ, starting from the crystal as relaxed in rVV10", "program": "VASP 6.6.1", "run_in": "rVV10", "as_run": ["VASP calculated the vibrations at Γ from displacements in rVV10, for the relaxed crystal."], "in_general": "The harmonic frequencies at the zone centre of the primitive cell are calculated in the ground state's own method and magnetic order, for a metal or an insulator. They leave out the longitudinal shift, anharmonicity and the rest of the zone, so they can't show that a crystal is stable. Against 15 or more crystals' measurements, r²SCAN's and HSE06's highest frequency was typically 2 or 3% off, more if soft. Our DFT code gives the force constants, or VASP the forces on displaced atoms, from which our own scripts take them. The scripts impose the crystal's symmetry and the acoustic sum rule, and find the modes."}, "notes": ["VASP calculated the vibrations at Γ from displacements in rVV10, for the relaxed crystal."], "structure": {"cell": {"a": 5.698}, "sites": [["Ca", "4a", 0, 0, 0], ["S", "4b", 0.5, 0.5, 0.5]], "relaxed_in": "rVV10", "starting_structure": "a measured one from the Crystallography Open Database"}, "values": {"lowest_optical_vibration_at_Γ_in_cm⁻¹": 225, "highest_vibration_at_Γ_without_the_longitudinal_shift_in_cm⁻¹": 225}, "notes_on_the_results": {"notes": ["Optical vibrations at Γ in cm⁻¹: 225 (×3). Its kinetic energy is 56% S and 44% Ca. In a polar crystal these are the transverse frequencies.", "Each element's frequency in cm⁻¹, if one of its atoms moved in every primitive cell, all in step, with the other atoms held, as a root mean square over sites and directions: Ca 150 and S 168. The root mean square of all the frequencies at Γ, with the three acoustic ones as zero, is 159 cm⁻¹."]}, "run_times": {"this_calculation": ["VASP, rVV10 forces in one displaced cell for Γ phonons, 2 runs (2 atoms, 6×6×6 k-mesh): 23 to 30 s each on 16 vCPUs."]}}